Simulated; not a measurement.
{"formula": "W3MoSe8", "space_group": "P-6m2", "property": "thermal expansion", "method": {"name": "the quasi-harmonic approximation to first order (Grüneisen's relation), by finite displacements in r²SCAN+rVV10", "program": "The DFT code for the forces and stresses, with our own scripts for the phonons and their sums", "known_error": "In our test of r²SCAN+rVV10 on four simple layered crystals, none of them a halide, a metal or a magnet, the mean coefficient was up to 15% from the measured one, and an axis's up to a third."}, "notes": ["The phonons are frozen waves at the 4 distinct wavevectors of a superlattice 13.2 Å across, in supercells of up to 48 atoms, with the crystal pulled and pushed by up to 0.8%. The modes that bend and part the layers lie in a small part of the zone, so our own scripts interpolate the force constants to a dense mesh, leaving out the long-range field of any polar mode.", "The modes and the stiffness are kept as at 0 K, so above 300 K a real crystal's coefficient usually rises further than these do.", "The full quasi-harmonic approximation, which lets the crystal soften as it swells, tends to overshoot in insulators. Here the full approximation takes each frequency as a straight line in the strain. In our test on seven cubic crystals, a fifth to a third of its rise over the first-order value came from that simplification.", "The listed modes are at the volume of 0 K, and their Grüneisen parameters are for pressure from all sides. A single mode's is less sure than a group's, above all at a low frequency.", "Left out are defects, melting and other changes of phase, and any anharmonicity beyond the modes' shift with strain.", "A mean coefficient is over the directions, and at one temperature unless a range is named. The bulk moduli are Reuss's bound. Those at 0 and 300 K are the static lattice's at those temperatures' volumes, so they have only the softening that comes from swelling. The modes are grouped by frequency, and their Grüneisen parameters are weighted by heat capacity. Those, the thermal pressures and any compliances are at the volume of 0 K with zero-point motion, and the mean coefficient is the thermal pressure over three times the modulus there.", "Wavevectors q are in the reciprocal axes of the conventional cell.", "The values leave out spin–orbit coupling."], "caution": "Some of these results are doubtful; see the notes after them.", "structure": {"cell": {"a": 3.301, "c": 26.271}, "sites": [["W", "1a", 0, 0, 0], ["W", "2h", "1/3", "2/3", 0.2502], ["Mo", "1b", 0, 0, 0.5], ["Se", "2g", 0, 0, 0.1869], ["Se", "2g", 0, 0, 0.3136], ["Se", "2h", "1/3", "2/3", 0.0634], ["Se", "2h", "1/3", "2/3", 0.4369]], "relaxed_in": "r²SCAN+rVV10", "starting_structure": "an ordered model of a disordered alloy, made by putting other elements into a structure from the Materials Project or the Crystallography Open Database and relaxing it with the learned potential PET-OMat"}, "values": {"mean_linear_expansion_at_300_K_1e-6_per_K": 7.7, "expansion_by_axis_at_300_K_1e-6_per_K": {"a": 6.6, "b": 6.6, "c": 9.9}, "thermal_pressure_by_axis_at_300_K_MPa_per_K": {"a": 1.7, "b": 1.7, "c": 0.61}, "compliances_at_0_K_per_TPa": {"S11 + S12": 4.24, "S13": -0.97, "S33": 21.7}, "mean_linear_expansion_by_temperature_1e-6_per_K": {"100 K": 5.4, "200 K": 7.2, "300 K": 7.7, "400 K": 7.9, "500 K": 8.0, "700 K": 8.1, "1000 K": 8.1, "1300 K": 8.1}, "mean_linear_expansion_from_300_to_1000_K_1e-6_per_K": 8.0, "fully_quasi_harmonic_expansion_at_300_K_1e-6_per_K": 8.1, "mean_gruneisen_parameter_at_300_K": 0.48, "mean_frequency_by_third_of_the_modes_cm-1": {"lowest": 104, "middle": 208, "highest": 269}, "gruneisen_parameter_by_third_of_the_modes": {"lowest": 0.8, "middle": 0.3, "highest": 0.3}, "part_of_mean_expansion_by_third_of_the_modes_1e-6_per_K": {"lowest": 4.3, "middle": 1.8, "highest": 1.6}, "thermal_pressure_at_300_K_MPa_per_K": 0.88, "zero_point_swelling_percent_of_volume": 0.27, "volume_at_300_K_Å3_per_atom": 20.82, "density_at_300_K_g_per_cm3": 8.5, "static_bulk_modulus_GPa": 39, "bulk_modulus_at_0_K_GPa": 38, "bulk_modulus_at_300_K_GPa": 36, "heat_capacity_at_constant_pressure_at_300_K_J_per_K_mol_atoms": 23.1, "specific_heat_at_300_K_J_per_g_K": 0.217, "calculated_wavevectors": [{"at": "Γ", "modes_as_cm-1_and_gruneisen_parameter": [[15, 6.4], [15, 6.4], [16, 6.4], [16, 6.4], [23, 6.5], [23, 6.5], [26, 8.2], [28, 8.2], [39, 8.3], [169, 0.3], [169, 0.3], [174, 0.22], [174, 0.22], [175, 0.26], [175, 0.26], [176, 0.3], [176, 0.3], [245, 0.28], [247, 0.2], [247, 0.2], [247, 0.2], [247, 0.2], [247, 0.21], [247, 0.21], [251, 0.22], [253, 0.29], [254, 0.4], [287, 0.22], [287, 0.22], [308, 0.2], [309, 0.24], [309, 0.27], [355, 0.22]]}, {"at": "q = (1/4, 0, 0)", "modes_as_cm-1_and_gruneisen_parameter": [[67, 1.4], [68, 1.3], [69, 1.3], [74, 1.4], [75, 0.4], [76, 0.6], [77, 0.7], [83, 0.7], [112, 0.3], [113, 0.5], [114, 0.5], [132, 0.5], [178, 0.29], [185, 0.23], [185, 0.27], [186, 0.31], [200, 0.35], [207, 0.28], [208, 0.32], [210, 0.42], [224, 0.29], [225, 0.31], [225, 0.3], [225, 0.33], [245, 0.24], [245, 0.24], [245, 0.25], [265, 0.24], [266, 0.29], [267, 0.35], [280, 0.27], [280, 0.29], [281, 0.3], [287, 0.26], [295, 0.31], [327, 0.27]]}, {"at": "M", "modes_as_cm-1_and_gruneisen_parameter": [[99, 0.2], [100, 0.4], [100, 0.5], [110, 0.4], [122, 0.3], [125, 0.5], [126, 0.6], [129, 0.1], [130, 0.2], [131, 0.3], [138, 0.6], [163, 0.2], [185, 0.31], [193, 0.24], [193, 0.29], [194, 0.34], [205, 0.4], [212, 0.37], [214, 0.43], [216, 0.58], [223, 0.41], [231, 0.36], [231, 0.38], [232, 0.39], [241, 0.27], [241, 0.28], [241, 0.3], [258, 0.34], [259, 0.35], [259, 0.37], [265, 0.33], [265, 0.34], [266, 0.37], [282, 0.3], [295, 0.37], [297, 0.35]]}, {"at": "q = (1/4, 1/4, 0)", "modes_as_cm-1_and_gruneisen_parameter": [[110, 0.3], [111, 0.4], [112, 0.5], [114, 0.4], [116, 0.5], [118, 0.7], [128, 0.6], [128, 0.2], [128, 0.3], [129, 0.4], [134, 0.4], [148, 0.3], [196, 0.37], [204, 0.3], [205, 0.35], [206, 0.38], [206, 0.41], [213, 0.34], [213, 0.31], [215, 0.41], [217, 0.51], [220, 0.32], [220, 0.37], [221, 0.39], [249, 0.29], [249, 0.31], [249, 0.33], [254, 0.34], [255, 0.35], [255, 0.36], [261, 0.29], [261, 0.33], [262, 0.37], [282, 0.35], [296, 0.35], [298, 0.34]]}]}, "ground_state": {"method": "r²SCAN+rVV10", "program": "dft", "energy_above_hull_meV_per_atom": 1, "magnetic_order": "none"}, "notes_on_the_results": {"notes": ["As a check, a set that samples the zone more coarsely (the 3 distinct wavevectors of a superlattice 9.9 Å across, in supercells of up to 36 atoms) gives a mean coefficient of 7.6 × 10⁻⁶/K and a mean Grüneisen parameter of 0.47. Along an axis the two sets' coefficients differ by up to 0.3 × 10⁻⁶/K.", "In the coarser set of wavevectors, the Grüneisen parameters of the groups of modes differ by up to 0.02, and their mean frequencies by up to 1%.", "No mode at these wavevectors has a negative Grüneisen parameter.", "In DFT the crystal has no imaginary mode at the wavevectors that were calculated for these numbers, at the volume that it has at rest. It is stable throughout the zone in the learned potentials PET-OMAD and PET-MAD, on structures that the potentials relaxed and DFT didn't.", "In its harmonic spectrum, by frozen waves, a mode at Γ or on the zone's boundary is too soft, beside the calculation's noise, to be sure of its frequency or that it's real.", "The remaining notes are on the crystal's structure and ground state.", "At its size, the gap in r²SCAN+rVV10 is typically 20 to 40% too narrow, by our tests, and can be under half the real one."]}, "run_times": {"this_property": ["The learned potential PET-OMAD, relaxation, and quasi-harmonic phonons in supercells (12-atom unit cell): 60 s on 4 vCPUs (Intel Xeon).", "The learned potential PET-MAD, relaxation, and quasi-harmonic phonons in supercells (12-atom unit cell): 74 s on 4 vCPUs (Intel Xeon).", "The learned potential PET-OMat, relaxation (12 atoms): 14 s on 4 vCPUs (Intel Xeon).", "r²SCAN+rVV10 single point, 20 runs (12 atoms, 200 k-points): 26 to 54 s each on 4 vCPUs, summing to 12 min.", "r²SCAN+rVV10 single point, 320 runs: from 14 s (12 atoms, 100 k-points) to 2.3 min (36 atoms, 40 k-points) on 16 vCPUs, summing to 4.9 h.", "Together these used 79 vCPU-hours."]}}